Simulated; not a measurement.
{"formula": "Ca2Pt3O8", "space_group": "R-3m", "property": "dielectric response", "method": {"name": "r²SCAN perturbation theory, at 0 K", "program": "dft"}, "notes": ["In our tests on crystals that have gaps under 1.5 eV and no Pb or Bi, the electronic permittivity was up to 40% off.", "The indices and the reflectance, at normal incidence, hold well below the gap and above the vibrations, and the polarisability is by Clausius and Mossotti's relation. A single permittivity is a mean over directions, and the single index and the reflectance follow from the mean electronic permittivity. The principal indices are listed lowest first, and the birefringence is their spread.", "Tensors have x along a and y in the plane of a and b, and a Born tensor is that of the atom at its site's listed position, with a row for each direction of the field. An element's sites are numbered in the structure's order.", "The listed frequencies are harmonic, at Γ and transverse, with each degenerate set given once. Stability away from Γ wasn't calculated.", "The values leave out spin–orbit coupling.", "The remaining notes are on the crystal's structure and ground state.", "In our tests on compounds of Rh, Ir, Pd, Pt or Au with oxygen or a halogen, the gap in r²SCAN was typically 30 to 50% narrower than HSE06's, which may itself be too wide."], "caution": "Some of these results are doubtful; see the notes after them.", "structure": {"cell": {"a": 6.223, "c": 15.366}, "sites": [["Ca", "6c", 0, 0, 0.3548], ["Pt", "9d", 0.5, 0, 0.5], ["O", "6c", 0, 0, 0.1045], ["O", "18h", 0.149, 0.851, 0.2377]], "relaxed_in": "r²SCAN", "starting_structure": "a measured one from the Crystallography Open Database"}, "values": {"static_permittivity": 8.8, "electronic_permittivity": 5.2, "ionic_permittivity": 3.6, "refractive_index": 2.28, "principal_refractive_indices": [1.92, 2.441, 2.441], "birefringence": 0.521, "reflectance_below_the_gap": 0.152, "electronic_polarisability_Å3_per_formula_unit": 23.9, "static_permittivity_tensor": [[9.5, 0, 0], [0, 9.5, 0], [0, 0, 7.4]], "electronic_permittivity_tensor": [[5.96, 0, 0], [0, 5.96, 0], [0, 0, 3.69]], "born_charges_e": [{"site": "Ca", "mean": 2.54, "tensor": [[2.13, 0, 0], [0, 2.13, 0], [0, 0, 3.37]]}, {"site": "Pt", "mean": 3.04, "tensor": [[2.69, 0, 0], [0, 5.28, 1.14], [0, 0.75, 1.16]]}, {"site": "O1", "mean": -1.69, "tensor": [[-2.28, 0, 0], [0, -2.28, 0], [0, 0, -0.5]]}, {"site": "O2", "mean": -1.81, "tensor": [[-1.58, -0.62, -0.38], [-0.62, -2.3, 0.22], [-0.47, 0.27, -1.53]]}], "infrared_active_frequencies_cm-1": [154, 194, 234, 253, 302, 390, 438, 503, 537, 578, 589, 596], "permittivity_that_each_adds": [0.06, 0.22, 0.82, 0.24, 0.08, 0.07, 0.1, 0.5, 1.12, 0.02, 0.13, 0.22], "other_optical_frequencies_cm-1": [131, 207, 253, 271, 391, 469, 493, 528, 546, 558, 594, 623], "highest_polar_longitudinal_frequency_cm-1": 661}, "ground_state": {"method": "r²SCAN", "program": "dft", "energy_above_hull_meV_per_atom": 0, "magnetic_order": "none"}, "notes_on_the_results": {"notes": ["The k-mesh may be coarse for the vibrations. It wasn't refined further, since a small error in their forces would change the static permittivity by under 4%.", "Of the 3.60 that the ions add to the mean permittivity, 1.12 comes from the vibration at 537 cm⁻¹ (kinetic energy 89% O and 11% Pt), 0.82 from that at 234 cm⁻¹ (75% Ca and 23% Pt) and 0.50 from that at 503 cm⁻¹ (91% O). The lowest vibration that adds 0.1 or more is at 194 cm⁻¹ (60% Ca and 33% Pt), and adds 0.22. The polar vibrations' mean frequency, weighted by what each adds and taken over inverse squares, is 325 cm⁻¹. That leaves out those under 194 cm⁻¹, which together add only 0.06.", "The lowest optical vibration's kinetic energy is 88% Pt and 12% O, and the highest one's 99% O.", "The structure's symmetry forbids piezoelectricity.", "The remaining notes are on the crystal's structure and ground state.", "Learned potentials relaxed some other structures of this formula and put them higher, and DFT didn't calculate them, so one may still be lower."], "on_the_method": {"known_error": "In our tests against measurements, in r²SCAN, electronic permittivities over 5, in transition metals' compounds, were typically 16% too high (12 crystals), and static ones under 20 in those compounds were 13% off (10, mostly measured at room temperature)."}}, "run_times": {"this_property": ["r²SCAN DFPT Γ-point phonons, permittivity and Born charges with their ground state (13 atoms, 108 k-points, 108-point k-mesh for the density and further k-points of its own for the field's response): 32 s on 16 vCPUs (AMD EPYC)."]}}